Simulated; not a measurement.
{"material": "amorphous Sc₀.₇Ca₀.₃O₁.₃₅ on Si", "family": "amorphous insulators on silicon, germanium and other cubic channels", "design": {"channel": "Si", "host": "Sc", "guest": "Ca", "share": 0.3, "nitrogen": 0}, "what": "one periodic stack of amorphous Sc₀.₇Ca₀.₃O₁.₃₅ and Si(001), with two interfaces", "formula": "Ca15Sc36O85Si88", "method": "A stack is periodic, with two abrupt interfaces on Si(001), and has no native oxide, interlayer, hydrogen or fixed charge. The insulator has just enough extra anions to take the electrons of the faces' cut bonds. The insulator was melted and quenched between the faces by the learned potential PET-MAD, with every mass set to 25 u, under restraints that keep the channel whole, its back bonds free of anions, the anions apart and the film unpolarised. Then r²SCAN relaxed it for up to about eight steps at one k-point, with the channel's inner planes held, and lined up the two sides by the potentials at their atoms. The insulator's edges are medians over 6 cells of the glass alone, which PET-MAD quenched and r²SCAN relaxed. They are from PBE0 with 1/ε∞ of exact exchange, in one snapshot of PET-MAD's zero-point and 300 K vibrations. The channel's edges are HSE06's at r²SCAN's lattice, with the valence edge raised as spin–orbit coupling raises r²SCAN's. The code is our DFT code, but for the channel's lattice and spin–orbit shift and the glass's ε∞, which are VASP's.", "check_against_measurements": {"summary": "This method failed its check, against internal photoemission from one group on 12 channels and photoemission from seven groups on silicon. Between channels, a change in the insulator's conduction edge over the channel's valence edge was 0.68 eV off (root mean square), where 0.5 was allowed and predicting no change gives 0.70. A change of insulator was 0.69 eV off for electrons, against 0.64, and 0.87 for holes, against 0.92. Without silica, both were about twice as far off as predicting no change. Against internal photoemission, the conduction edges of insulators other than silica lay 0.5 eV too low on silicon, on average, and 0.5 eV too high on germanium. Barriers for holes were 0.7 eV too high on average, and Al₂O₃'s and HfO₂'s on silicon 0.9 to 2.3 eV too high. Nine of the alloy channels weren't compared, SiGe among them. The channel's gap, which the barrier for electrons subtracts, is unchecked, as are the density, the permittivity and the bonds.", "properties": {}}, "caveats": ["The potential feels no long-range field, and it sets where the ions near the interface end up, and so the interface's dipole. Melting eight pairs again in r²SCAN moved their mean barriers by up to 0.7 eV, and the standard errors leave that out.", "A stack has a gap if r²SCAN gives it over 0.3 eV at its one k-point. The others are averaged in, and the mean is unsound if they are the majority.", "By our own rule, a cell is partly crystallised if its cations' strongest Bragg peak is over half a perfect crystal's. Glassy ones have 0.15 to 0.4 of it, and some lie between.", "The hybrid's gaps of these glasses can miss those of real films by about 2 eV either way. Silica's is 9.9 eV against a measured 8.9 (Afanas'ev and Stesmans, 2000)."], "against_photoemission": "This very pair wasn't compared. In the check's Sc₂O₃ on Si, the insulator's conduction edge over the channel's valence edge is 0.33 eV below one group's measured value, and the barrier for holes is 0.51 eV above what follows from that group's gap of the insulator. This design may miss by another amount.", "this_stack": {"electron_barrier_ev": 1.814, "hole_barrier_ev": 2.827, "r2scan_gap_at_one_k_point_ev": 1.081}, "mean_of_all_stacks": {"electron_barrier_ev": 1.693, "hole_barrier_ev": 2.948, "percent_with_a_gap": 100.0}, "partly_crystallised": false, "strongest_bragg_peak_of_the_cations": 0.198, "mean_atom_of_the_channel_faces": {"bonds_to_insulator_anions": 2.0, "bonds_to_insulator_cations": 0.0, "bonds_along_the_face": 0.0, "share_with_under_four_bonds": 0.0}, "largest_force_left_ev_angstrom": 0.11, "quench_ps": 13.8, "structure_from_learned_potential": {"lattice_angstrom": [[10.88, 0.0, 0.0], [0.0, 10.88, 0.0], [0.0, 0.0, 32.5]], "sites_fractional": [["Si", 0.0263, 0.0184, 0.4202], ["Si", 0.2174, 0.2394, 0.4203], ["Si", 0.9603, 0.4855, 0.42], ["Si", 0.2584, 0.7729, 0.4176], ["Si", 0.4608, 0.9846, 0.425], ["Si", 0.7579, 0.2732, 0.4251], ["Si", 0.5117, 0.5251, 0.4195], ["Si", 0.7286, 0.7287, 0.4175], ["Si", 0.1114, 0.3796, 0.3787], ["Si", 0.3664, 0.1294, 0.3795], ["Si", 0.1248, 0.8819, 0.3743], ["Si", 0.3698, 0.6291, 0.3775], ["Si", 0.6211, 0.3772, 0.3791], ["Si", 0.8704, 0.1267, 0.3828], ["Si", 0.6167, 0.8824, 0.382], ["Si", 0.8657, 0.6237, 0.3744], ["Si", 0.9938, 0.2478, 0.3364], ["Si", 0.2524, 0.0038, 0.3339], ["Si", 0.9988, 0.7501, 0.335], ["Si", 0.2465, 0.4986, 0.3364], ["Si", 0.4976, 0.2494, 0.3369], ["Si", 0.7482, 0.0009, 0.3384], ["Si", 0.5005, 0.7529, 0.3362], ["Si", 0.7448, 0.4958, 0.3339], ["Si", 0.125, 0.125, 0.2929], ["Si", 0.375, 0.375, 0.2929], ["Si", 0.125, 0.625, 0.2929], ["Si", 0.375, 0.875, 0.2929], ["Si", 0.625, 0.125, 0.2929], ["Si", 0.875, 0.375, 0.2929], ["Si", 0.625, 0.625, 0.2929], ["Si", 0.875, 0.875, 0.2929], ["Si", 0.0, 0.0, 0.2511], ["Si", 0.25, 0.25, 0.2511], ["Si", 0.0, 0.5, 0.2511], ["Si", 0.25, 0.75, 0.2511], ["Si", 0.5, 0.0, 0.2511], ["Si", 0.75, 0.25, 0.2511], ["Si", 0.5, 0.5, 0.2511], ["Si", 0.75, 0.75, 0.2511], ["Si", 0.125, 0.375, 0.2092], ["Si", 0.375, 0.125, 0.2092], ["Si", 0.125, 0.875, 0.2092], ["Si", 0.375, 0.625, 0.2092], ["Si", 0.625, 0.375, 0.2092], ["Si", 0.875, 0.125, 0.2092], ["Si", 0.625, 0.875, 0.2092], ["Si", 0.875, 0.625, 0.2092], ["Si", 0.0, 0.25, 0.1674], ["Si", 0.25, 0.0, 0.1674], ["Si", 0.0, 0.75, 0.1674], ["Si", 0.25, 0.5, 0.1674], ["Si", 0.5, 0.25, 0.1674], ["Si", 0.75, 0.0, 0.1674], ["Si", 0.5, 0.75, 0.1674], ["Si", 0.75, 0.5, 0.1674], ["Si", 0.125, 0.125, 0.1255], ["Si", 0.375, 0.375, 0.1255], ["Si", 0.125, 0.625, 0.1255], ["Si", 0.375, 0.875, 0.1255], ["Si", 0.625, 0.125, 0.1255], ["Si", 0.875, 0.375, 0.1255], ["Si", 0.625, 0.625, 0.1255], ["Si", 0.875, 0.875, 0.1255], ["Si", 0.0028, 0.9976, 0.0819], ["Si", 0.2532, 0.2488, 0.0823], ["Si", 0.0049, 0.4939, 0.0846], ["Si", 0.2416, 0.7588, 0.0833], ["Si", 0.5075, 0.9952, 0.0836], ["Si", 0.7516, 0.2491, 0.0852], ["Si", 0.4971, 0.5037, 0.0835], ["Si", 0.75, 0.7497, 0.0818], ["Si", 0.1258, 0.3709, 0.0396], ["Si", 0.3897, 0.1263, 0.0427], ["Si", 0.1248, 0.8811, 0.0348], ["Si", 0.3676, 0.6337, 0.0438], ["Si", 0.6301, 0.3777, 0.0445], ["Si", 0.8752, 0.1253, 0.043], ["Si", 0.6262, 0.873, 0.0371], ["Si", 0.8836, 0.6207, 0.0439], ["Si", 0.9755, 0.265, 0.9989], ["Si", 0.2792, 0.0011, 0.9979], ["Si", 0.0188, 0.7175, 0.998], ["Si", 0.2341, 0.5208, 0.0014], ["Si", 0.5412, 0.2304, 0.0018], ["Si", 0.7427, 0.0193, 0.9983], ["Si", 0.4643, 0.7749, 0.9992], ["Si", 0.7751, 0.4792, 0.0035], ["Sc", 0.8403, 0.6169, 0.9147], ["Ca", 0.6161, 0.0564, 0.5231], ["O", 0.0653, 0.3091, 0.7051], ["Sc", 0.5645, 0.3527, 0.4982], ["O", 0.6634, 0.1194, 0.7515], ["O", 0.0107, 0.7622, 0.5281], ["Ca", 0.3157, 0.1467, 0.5058], ["Sc", 0.498, 0.2169, 0.7413], ["O", 0.7371, 0.7516, 0.8973], ["O", 0.9741, 0.1878, 0.8678], ["O", 0.1765, 0.6463, 0.8344], ["O", 0.7381, 0.4577, 0.8011], ["O", 0.0545, 0.2907, 0.6195], ["Sc", 0.0495, 0.289, 0.7653], ["Sc", 0.5886, 0.4955, 0.837], ["O", 0.7128, 0.2394, 0.854], ["Sc", 0.7138, 0.039, 0.641], ["Sc", 0.646, 0.112, 0.8136], ["O", 0.4964, 0.2986, 0.9589], ["O", 0.5596, 0.6702, 0.8309], ["O", 0.1303, 0.62, 0.9849], ["Ca", 0.8028, 0.1573, 0.9096], ["Sc", 0.9788, 0.6095, 0.5638], ["O", 0.313, 0.4564, 0.964], ["O", 0.6437, 0.1309, 0.9847], ["O", 0.7684, 0.9484, 0.6959], ["O", 0.5799, 0.382, 0.7246], ["O", 0.3422, 0.3444, 0.7409], ["O", 0.6234, 0.3864, 0.6239], ["O", 0.1767, 0.5082, 0.6385], ["O", 0.2216, 0.1353, 0.6667], ["O", 0.8726, 0.3727, 0.9882], ["O", 0.4742, 0.1702, 0.8037], ["O", 0.9331, 0.7382, 0.9579], ["Ca", 0.9609, 0.8728, 0.6628], ["O", 0.9159, 0.664, 0.7859], ["Ca", 0.2057, 0.5087, 0.4813], ["O", 0.8231, 0.9102, 0.61], ["O", 0.3703, 0.3616, 0.6129], ["O", 0.8987, 0.1968, 0.7839], ["Sc", 0.7129, 0.5168, 0.5866], ["O", 0.4934, 0.2301, 0.5356], ["Sc", 0.4061, 0.8583, 0.5931], ["O", 0.8642, 0.3778, 0.4347], ["Sc", 0.2053, 0.0734, 0.7292], ["O", 0.1217, 0.4999, 0.5457], ["O", 0.0425, 0.7343, 0.6086], ["Sc", 0.1487, 0.819, 0.8627], ["Sc", 0.5161, 0.2275, 0.6021], ["O", 0.9893, 0.9371, 0.4595], ["O", 0.5248, 0.5143, 0.8955], ["O", 0.363, 0.8711, 0.4336], ["O", 0.9725, 0.7269, 0.8763], ["O", 0.4609, 0.4742, 0.4636], ["Sc", 0.7884, 0.5635, 0.7534], ["O", 0.0186, 0.0334, 0.7118], ["O", 0.5775, 0.8973, 0.6351], ["Ca", 0.0365, 0.8258, 0.7604], ["Ca", 0.8673, 0.2545, 0.5911], ["Ca", 0.586, 0.7213, 0.6812], ["O", 0.2529, 0.2417, 0.8903], ["O", 0.5978, 0.9325, 0.8067], ["Ca", 0.262, 0.3446, 0.6773], ["O", 0.7881, 0.6706, 0.5588], ["O", 0.3276, 0.8555, 0.654], ["Sc", 0.3086, 0.7834, 0.7152], ["Sc", 0.0528, 0.8851, 0.5727], ["O", 0.6878, 0.1412, 0.5863], ["Sc", 0.3158, 0.2729, 0.9436], ["Ca", 0.7592, 0.7942, 0.8261], ["Sc", 0.2257, 0.0855, 0.6042], ["O", 0.3885, 0.0844, 0.725], ["O", 0.3736, 0.8885, 0.9828], ["Ca", 0.3111, 0.294, 0.8189], ["O", 0.5657, 0.8496, 0.5488], ["Sc", 0.6932, 0.3353, 0.6793], ["O", 0.6173, 0.6305, 0.434], ["Ca", 0.3894, 0.9633, 0.7968], ["Sc", 0.1036, 0.131, 0.9076], ["Sc", 0.4364, 0.4954, 0.7421], ["Sc", 0.203, 0.6883, 0.6374], ["Sc", 0.0038, 0.5841, 0.8331], ["O", 0.0446, 0.0225, 0.617], ["O", 0.4118, 0.0618, 0.6068], ["O", 0.612, 0.6407, 0.618], ["O", 0.8222, 0.9817, 0.8649], ["Sc", 0.448, 0.5327, 0.6236], ["O", 0.0085, 0.2058, 0.9548], ["O", 0.2348, 0.9059, 0.7516], ["O", 0.0043, 0.5566, 0.4612], ["O", 0.022, 0.4143, 0.8071], ["Sc", 0.0307, 0.1648, 0.6638], ["O", 0.4839, 0.0435, 0.4698], ["Ca", 0.5272, 0.7592, 0.8915], ["O", 0.0799, 0.9213, 0.8201], ["O", 0.8476, 0.9481, 0.7776], ["Sc", 0.6892, 0.8008, 0.5916], ["O", 0.8334, 0.1944, 0.6646], ["O", 0.2133, 0.21, 0.5602], ["O", 0.2487, 0.1018, 0.9614], ["O", 0.4271, 0.4715, 0.8093], ["O", 0.7137, 0.5309, 0.961], ["O", 0.2609, 0.3028, 0.463], ["O", 0.8107, 0.471, 0.6995], ["O", 0.8083, 0.9856, 0.9552], ["Sc", 0.6547, 0.8989, 0.747], ["O", 0.1288, 0.1224, 0.4359], ["Sc", 0.9943, 0.755, 0.4696], ["Sc", 0.1874, 0.3786, 0.5864], ["O", 0.3553, 0.6628, 0.7596], ["Sc", 0.9484, 0.0463, 0.8248], ["O", 0.7969, 0.7551, 0.4614], ["O", 0.1298, 0.7418, 0.6935], ["O", 0.4972, 0.6931, 0.959], ["O", 0.4213, 0.5768, 0.6823], ["O", 0.8778, 0.4877, 0.8738], ["Sc", 0.5193, 0.5046, 0.9514], ["Ca", 0.645, 0.6766, 0.5056], ["Ca", 0.9848, 0.4579, 0.6609], ["O", 0.6901, 0.7137, 0.7427], ["Sc", 0.8584, 0.3402, 0.8335], ["O", 0.1767, 0.1705, 0.7813], ["O", 0.6336, 0.4788, 0.5328], ["O", 0.8858, 0.4663, 0.5958], ["O", 0.0721, 0.9504, 0.9053], ["O", 0.492, 0.8704, 0.7186], ["O", 0.568, 0.1613, 0.6655], ["Sc", 0.8966, 0.8753, 0.9107], ["O", 0.2323, 0.9208, 0.5703], ["O", 0.6921, 0.242, 0.4693], ["Sc", 0.3587, 0.6544, 0.8191], ["Sc", 0.4448, 0.0056, 0.6706], ["Sc", 0.8442, 0.0807, 0.7337], ["O", 0.1856, 0.7151, 0.4564], ["O", 0.342, 0.8211, 0.8527], ["O", 0.3564, 0.6749, 0.5981]]}, "structure_after_r2scan": {"lattice_angstrom": [[10.88, 0.0, 0.0], [0.0, 10.88, 0.0], [0.0, 0.0, 32.5]], "sites_fractional": [["Si", 0.0278, 0.017, 0.4188], ["Si", 0.2203, 0.2372, 0.4193], ["Si", 0.9631, 0.4843, 0.4186], ["Si", 0.2604, 0.7717, 0.4161], ["Si", 0.4636, 0.9825, 0.4234], ["Si", 0.7602, 0.2739, 0.4229], ["Si", 0.5143, 0.5243, 0.4185], ["Si", 0.7313, 0.7273, 0.4164], ["Si", 0.114, 0.3787, 0.3781], ["Si", 0.3686, 0.1283, 0.3789], ["Si", 0.1259, 0.8811, 0.3734], ["Si", 0.3713, 0.6275, 0.3769], ["Si", 0.6221, 0.3769, 0.3781], ["Si", 0.8713, 0.1256, 0.3823], ["Si", 0.6191, 0.8814, 0.3815], ["Si", 0.8679, 0.623, 0.3735], ["Si", 0.9945, 0.2473, 0.3361], ["Si", 0.2533, 0.004, 0.3334], ["Si", 0.9995, 0.7502, 0.3344], ["Si", 0.2473, 0.4983, 0.3359], ["Si", 0.4981, 0.2491, 0.3362], ["Si", 0.7491, 0.0008, 0.3376], ["Si", 0.5014, 0.7524, 0.3359], ["Si", 0.7452, 0.4958, 0.3333], ["Si", 0.125, 0.125, 0.2929], ["Si", 0.375, 0.375, 0.2929], ["Si", 0.125, 0.625, 0.2929], ["Si", 0.375, 0.875, 0.2929], ["Si", 0.625, 0.125, 0.2929], ["Si", 0.875, 0.375, 0.2929], ["Si", 0.625, 0.625, 0.2929], ["Si", 0.875, 0.875, 0.2929], ["Si", 0.0, 0.0, 0.2511], ["Si", 0.25, 0.25, 0.2511], ["Si", 0.0, 0.5, 0.2511], ["Si", 0.25, 0.75, 0.2511], ["Si", 0.5, 0.0, 0.2511], ["Si", 0.75, 0.25, 0.2511], ["Si", 0.5, 0.5, 0.2511], ["Si", 0.75, 0.75, 0.2511], ["Si", 0.125, 0.375, 0.2092], ["Si", 0.375, 0.125, 0.2092], ["Si", 0.125, 0.875, 0.2092], ["Si", 0.375, 0.625, 0.2092], ["Si", 0.625, 0.375, 0.2092], ["Si", 0.875, 0.125, 0.2092], ["Si", 0.625, 0.875, 0.2092], ["Si", 0.875, 0.625, 0.2092], ["Si", 0.0, 0.25, 0.1674], ["Si", 0.25, 0.0, 0.1674], ["Si", 0.0, 0.75, 0.1674], ["Si", 0.25, 0.5, 0.1674], ["Si", 0.5, 0.25, 0.1674], ["Si", 0.75, 0.0, 0.1674], ["Si", 0.5, 0.75, 0.1674], ["Si", 0.75, 0.5, 0.1674], ["Si", 0.125, 0.125, 0.1255], ["Si", 0.375, 0.375, 0.1255], ["Si", 0.125, 0.625, 0.1255], ["Si", 0.375, 0.875, 0.1255], ["Si", 0.625, 0.125, 0.1255], ["Si", 0.875, 0.375, 0.1255], ["Si", 0.625, 0.625, 0.1255], ["Si", 0.875, 0.875, 0.1255], ["Si", 0.0035, 0.9967, 0.0817], ["Si", 0.2542, 0.2479, 0.0822], ["Si", 0.005, 0.4934, 0.0842], ["Si", 0.2427, 0.7571, 0.0832], ["Si", 0.5081, 0.9947, 0.0833], ["Si", 0.7532, 0.2474, 0.0849], ["Si", 0.4985, 0.502, 0.0833], ["Si", 0.751, 0.7486, 0.0817], ["Si", 0.1272, 0.3694, 0.0393], ["Si", 0.3893, 0.1249, 0.042], ["Si", 0.1252, 0.8784, 0.0346], ["Si", 0.3691, 0.6314, 0.0438], ["Si", 0.6308, 0.3755, 0.0437], ["Si", 0.8766, 0.1238, 0.0421], ["Si", 0.6271, 0.8714, 0.0368], ["Si", 0.8826, 0.6191, 0.0432], ["Si", 0.9775, 0.2634, 0.9982], ["Si", 0.2806, 0.9963, 0.9975], ["Si", 0.021, 0.7136, 0.9976], ["Si", 0.2363, 0.5193, 0.0011], ["Si", 0.5424, 0.2274, 0.0008], ["Si", 0.7435, 0.0174, 0.9977], ["Si", 0.4657, 0.7718, 0.999], ["Si", 0.7768, 0.4757, 0.0024], ["Sc", 0.8456, 0.6103, 0.9145], ["Ca", 0.6213, 0.0475, 0.5221], ["O", 0.0753, 0.2975, 0.7038], ["Sc", 0.5676, 0.3475, 0.497], ["O", 0.6719, 0.1197, 0.7505], ["O", 0.0172, 0.7571, 0.5269], ["Ca", 0.323, 0.1417, 0.5049], ["Sc", 0.5028, 0.212, 0.7422], ["O", 0.7422, 0.7448, 0.8967], ["O", 0.9799, 0.1822, 0.8668], ["O", 0.1816, 0.6397, 0.8341], ["O", 0.7423, 0.4492, 0.8007], ["O", 0.0558, 0.2823, 0.6177], ["Sc", 0.0576, 0.2817, 0.7645], ["Sc", 0.5942, 0.4896, 0.8373], ["O", 0.7206, 0.2315, 0.8531], ["Sc", 0.721, 0.0259, 0.6406], ["Sc", 0.6547, 0.1045, 0.8126], ["O", 0.4957, 0.2951, 0.958], ["O", 0.5662, 0.6637, 0.8304], ["O", 0.1321, 0.6167, 0.9837], ["Ca", 0.8097, 0.152, 0.9091], ["Sc", 0.9876, 0.6037, 0.5627], ["O", 0.3144, 0.456, 0.9632], ["O", 0.644, 0.1276, 0.9833], ["O", 0.7733, 0.9375, 0.6961], ["O", 0.5799, 0.3772, 0.7218], ["O", 0.3454, 0.3403, 0.7413], ["O", 0.6562, 0.3628, 0.6215], ["O", 0.1872, 0.4967, 0.6376], ["O", 0.2299, 0.1279, 0.6649], ["O", 0.8754, 0.3709, 0.9865], ["O", 0.4807, 0.1627, 0.8035], ["O", 0.9382, 0.7331, 0.9566], ["Ca", 0.9726, 0.8634, 0.6612], ["O", 0.9215, 0.656, 0.7851], ["Ca", 0.2086, 0.5049, 0.4798], ["O", 0.8291, 0.8959, 0.6113], ["O", 0.3867, 0.3563, 0.613], ["O", 0.908, 0.1874, 0.7827], ["Sc", 0.7224, 0.5086, 0.5855], ["O", 0.5023, 0.2222, 0.535], ["Sc", 0.4158, 0.8521, 0.5919], ["O", 0.8662, 0.3775, 0.4334], ["Sc", 0.2119, 0.0663, 0.7285], ["O", 0.1295, 0.4926, 0.5448], ["O", 0.0571, 0.7268, 0.6071], ["Sc", 0.1527, 0.8123, 0.8622], ["Sc", 0.5285, 0.2179, 0.6012], ["O", 0.9931, 0.9344, 0.4582], ["O", 0.528, 0.5125, 0.8952], ["O", 0.3644, 0.8705, 0.4319], ["O", 0.9748, 0.7218, 0.8747], ["O", 0.4657, 0.4735, 0.463], ["Sc", 0.7955, 0.5533, 0.7534], ["O", 0.0266, 0.0229, 0.7101], ["O", 0.5831, 0.8856, 0.634], ["Ca", 0.0441, 0.8166, 0.7593], ["Ca", 0.859, 0.2539, 0.5933], ["Ca", 0.5929, 0.7157, 0.6805], ["O", 0.257, 0.2393, 0.8912], ["O", 0.6055, 0.9259, 0.8052], ["Ca", 0.2728, 0.3339, 0.6769], ["O", 0.7949, 0.6631, 0.5576], ["O", 0.3328, 0.8487, 0.6528], ["Sc", 0.318, 0.7741, 0.7145], ["Sc", 0.0705, 0.8761, 0.5707], ["O", 0.6947, 0.1239, 0.585], ["Sc", 0.3143, 0.27, 0.9454], ["Ca", 0.7665, 0.7875, 0.8263], ["Sc", 0.2366, 0.0773, 0.6031], ["O", 0.3952, 0.0815, 0.7234], ["O", 0.375, 0.8845, 0.9819], ["Ca", 0.3172, 0.286, 0.8197], ["O", 0.5733, 0.8408, 0.5481], ["Sc", 0.7029, 0.3198, 0.6801], ["O", 0.62, 0.6295, 0.4324], ["Ca", 0.3965, 0.9535, 0.7964], ["Sc", 0.109, 0.126, 0.9077], ["Sc", 0.4405, 0.4907, 0.7422], ["Sc", 0.2128, 0.6787, 0.6379], ["Sc", 0.0092, 0.5772, 0.8328], ["O", 0.0574, 0.0099, 0.6154], ["O", 0.422, 0.053, 0.6062], ["O", 0.6188, 0.6272, 0.6181], ["O", 0.826, 0.9758, 0.8638], ["Sc", 0.4512, 0.5307, 0.6233], ["O", 0.0114, 0.2045, 0.9538], ["O", 0.2432, 0.899, 0.7498], ["O", 0.0086, 0.5539, 0.46], ["O", 0.0264, 0.4081, 0.8055], ["Sc", 0.0388, 0.1546, 0.6619], ["O", 0.4886, 0.0392, 0.4685], ["Ca", 0.5327, 0.7492, 0.8917], ["O", 0.0865, 0.9119, 0.8182], ["O", 0.8531, 0.9397, 0.7769], ["Sc", 0.6963, 0.7905, 0.591], ["O", 0.8413, 0.1788, 0.6646], ["O", 0.227, 0.205, 0.5603], ["O", 0.2489, 0.0934, 0.96], ["O", 0.4334, 0.4641, 0.809], ["O", 0.7164, 0.5261, 0.9594], ["O", 0.2668, 0.2983, 0.4621], ["O", 0.8217, 0.4561, 0.7003], ["O", 0.8087, 0.9813, 0.9544], ["Sc", 0.6631, 0.8876, 0.7464], ["O", 0.1294, 0.1218, 0.4341], ["Sc", 0.9983, 0.752, 0.4682], ["Sc", 0.1925, 0.3715, 0.5858], ["O", 0.3623, 0.6576, 0.7602], ["Sc", 0.9562, 0.0381, 0.8247], ["O", 0.8011, 0.752, 0.46], ["O", 0.1372, 0.7303, 0.693], ["O", 0.5005, 0.6891, 0.959], ["O", 0.4204, 0.5798, 0.6819], ["O", 0.8833, 0.4813, 0.8729], ["Sc", 0.5211, 0.5003, 0.9516], ["Ca", 0.653, 0.6691, 0.5049], ["Ca", 0.9942, 0.4496, 0.6609], ["O", 0.6955, 0.7029, 0.7414], ["Sc", 0.8662, 0.3326, 0.8332], ["O", 0.184, 0.1629, 0.7808], ["O", 0.6417, 0.4709, 0.5319], ["O", 0.8973, 0.4665, 0.5959], ["O", 0.0735, 0.9462, 0.9028], ["O", 0.4988, 0.8643, 0.7174], ["O", 0.5776, 0.1502, 0.6641], ["Sc", 0.8988, 0.8696, 0.9103], ["O", 0.2471, 0.9165, 0.5669], ["O", 0.6933, 0.241, 0.4666], ["Sc", 0.3644, 0.647, 0.8197], ["Sc", 0.4518, 0.9985, 0.67], ["Sc", 0.852, 0.0714, 0.7328], ["O", 0.1892, 0.7129, 0.4551], ["O", 0.3472, 0.8146, 0.8516], ["O", 0.3638, 0.6687, 0.5971]]}, "definitions": "The barrier for holes is the channel's valence edge less the insulator's, and that for electrons is the insulator's conduction edge less the channel's. By our own rule, the glass's valence edge passes over one filled level for every 20 anions, which in oxides usually puts it 0.2 to 0.7 eV under the highest, and with nitrogen can put it further. Its conduction edge passes over up to as many empty levels that are spread over fewer than ten atoms.", "run_times": ["r²SCAN and HSE06 on the channel's crystal in our DFT code (8 atoms): 26 s on 16 vCPUs (Intel Xeon).", "melt, quench and vibrations of the glass with PET-MAD, 6 runs (108 atoms): 1,575 to 2,418 s each on 4 vCPUs (AMD EPYC, Intel Xeon).", "r²SCAN relaxation of the glass in our DFT code, 6 runs (108 atoms): 128 to 762 s each on 16 vCPUs (AMD EPYC, Intel Xeon).", "levels of the glass in our DFT code, once with HSE06 and twice with dielectric-dependent PBE0, 6 runs (108 atoms): 433 to 566 s each on 16 vCPUs (AMD EPYC, Intel Xeon).", "melt and quench of the insulator on the channel with PET-MAD, 10 runs (224 atoms): 465 to 1,278 s each on 16 vCPUs (AMD EPYC, Intel Xeon).", "r²SCAN relaxation of the stack in our DFT code, 10 runs (224 atoms): 118 to 238 s each on 16 vCPUs (AMD EPYC, Intel Xeon)."]}